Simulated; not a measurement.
{"formula": "CrNbF6", "space_group": "P-1", "property": "phonon spectrum", "method": {"name": "harmonic phonons by finite displacements in r²SCAN+U", "program": "The DFT code for the forces and phonopy 4.13 for the interpolation, with our own scripts for the force constants and sums", "known_error": "In our tests of r²SCAN on magnetic insulators, mostly with a U, the highest optical frequency at Γ, without any longitudinal shift, was typically 1% from the measured one and at worst 35% (17 crystals), and the entropy, which lacks the spins' part, up to 22% too low (4)."}, "notes": ["The force constants are from frozen waves at 8 distinct wavevectors, on a superlattice that is at least 10 Å across. One further wave was calculated apart, and the interpolation doesn't use it.", "The LO–TO splitting is from Born charges and ε∞ found by perturbation theory with PBEsol+U, on the crystal as relaxed in PBEsol+U, with a U of 2.8 eV on Cr and 3.5 eV on Nb, so the longitudinal modes and the highest frequency are less sure than the rest.", "The optical frequencies at Γ are without the shift of the longitudinal modes.", "The sums over the modes are given whether or not the crystal survives to each temperature, and leave out anharmonicity, thermal expansion and the spins' part.", "An instability between the calculated wavevectors could be missed, as could a weak one to a uniform strain.", "The Debye temperature is that of a Debye spectrum with the same mean frequency, and can lie far from the usual one, which rests on the sound waves.", "A negative frequency is an imaginary one.", "Wavevectors q are in the reciprocal axes of the conventional cell.", "The remaining notes are on the crystal's structure and ground state.", "r²SCAN+U can choose the wrong magnetic order, or give one to a crystal that really has none."], "caution": "Some of these results are doubtful; see the notes after them.", "structure": {"cell": {"a": 5.174, "b": 5.203, "c": 5.565, "alpha": 63.89, "beta": 89.95, "gamma": 62.65}, "sites": [["Cr", "1a", 0, 0, 0], ["Nb", "1f", 0.5, 0, 0.5], ["F", "2i", 0.1294, 0.1121, 0.2578], ["F", "2i", 0.2542, 0.1207, 0.7571], ["F", "2i", 0.4065, 0.4499, 0.2747]], "relaxed_in": "r²SCAN+U (U = 1 eV on Cr)", "starting_structure": "a calculated one from the Alexandria database"}, "values": {"has_imaginary_modes": false, "highest_frequency_cm-1": 678, "optical_frequencies_at_gamma_cm-1": [95, 96, 111, 151, 164, 172, 178, 201, 216, 222, 223, 235, 258, 367, 378, 479, 499, 502, 509, 558, 601], "highest_longitudinal_frequency_at_gamma_cm-1": 678, "frequencies_at_zone_boundary_cm-1": {"q = (0, 1/2, 0)": [32, 34, 94, 96, 102, 102, 138, 154, 154, 175, 194, 227, 227, 232, 236, 263, 378, 394, 479, 500, 503, 552, 597, 597], "q = (1/2, 1/2, 0)": [52, 72, 87, 91, 114, 121, 142, 150, 169, 179, 191, 202, 215, 220, 275, 314, 331, 349, 463, 519, 523, 526, 616, 625], "q = (1/2, 0, 1/2)": [58, 76, 86, 88, 114, 114, 136, 153, 154, 173, 184, 194, 224, 231, 239, 241, 388, 419, 500, 503, 504, 560, 575, 596], "q = (1/2, 0, 0)": [59, 84, 94, 99, 112, 129, 133, 142, 166, 174, 198, 211, 220, 229, 274, 322, 327, 337, 463, 524, 532, 534, 601, 613], "q = (1/2, 1/2, 1/2)": [62, 73, 84, 88, 105, 111, 138, 158, 158, 175, 187, 192, 219, 227, 239, 249, 393, 416, 493, 502, 507, 554, 574, 596], "q = (0, 0, 1/2)": [63, 76, 94, 100, 101, 133, 151, 154, 157, 171, 197, 198, 209, 229, 293, 298, 324, 343, 460, 520, 523, 528, 614, 631], "q = (0, 1/2, 1/2)": [66, 69, 96, 102, 112, 124, 139, 151, 164, 174, 191, 208, 209, 232, 290, 304, 324, 348, 463, 522, 524, 530, 609, 614]}, "dispersion_cm-1": {"(ζ, 0, 0)": {"ζ = 0": [0, 0, 0, 95, 98, 111, 154, 164, 178, 189, 202, 216, 222, 235, 249, 258, 367, 382, 479, 501, 509, 548, 601, 640], "ζ = 1/8*": [21, 25, 28, 96, 99, 116, 152, 163, 173, 187, 203, 215, 220, 235, 256, 262, 363, 377, 475, 506, 512, 546, 602, 636], "ζ = 1/4*": [40, 52, 54, 96, 105, 125, 146, 157, 166, 180, 205, 214, 216, 232, 265, 278, 353, 365, 469, 513, 519, 543, 603, 626], "ζ = 3/8*": [54, 75, 79, 98, 112, 129, 138, 146, 166, 175, 201, 211, 218, 230, 271, 301, 342, 347, 464, 521, 526, 539, 602, 616], "ζ = 1/2": [59, 84, 94, 99, 112, 129, 133, 142, 166, 174, 198, 211, 220, 229, 274, 322, 327, 337, 463, 524, 532, 534, 601, 613]}, "(0, ζ, 0)": {"ζ = 0": [0, 0, 0, 95, 101, 111, 152, 164, 178, 199, 209, 216, 222, 235, 237, 258, 374, 382, 479, 499, 503, 509, 601, 670], "ζ = 1/8*": [-22, 12, 20, 95, 101, 114, 151, 165, 174, 191, 211, 214, 224, 234, 236, 259, 375, 384, 479, 498, 503, 515, 602, 661], "ζ = 1/4*": [-23, 22, 43, 97, 100, 120, 142, 164, 168, 175, 202, 222, 226, 232, 234, 261, 376, 388, 479, 498, 503, 530, 603, 637], "ζ = 3/8*": [22, 30, 74, 98, 100, 115, 136, 156, 160, 174, 196, 226, 228, 232, 233, 262, 377, 392, 479, 499, 503, 545, 600, 610], "ζ = 1/2": [32, 34, 94, 96, 102, 102, 138, 154, 154, 175, 194, 227, 227, 232, 236, 263, 378, 394, 479, 500, 503, 552, 597, 597]}, "(0, 0, ζ)": {"ζ = 0": [0, 0, 0, 95, 103, 111, 152, 164, 178, 186, 203, 216, 223, 235, 237, 258, 367, 378, 479, 500, 509, 534, 601, 664], "ζ = 1/8*": [21, 28, 33, 95, 104, 110, 153, 161, 177, 185, 201, 216, 218, 228, 250, 262, 363, 374, 474, 505, 511, 533, 602, 660], "ζ = 1/4*": [40, 54, 63, 96, 104, 113, 155, 156, 172, 184, 196, 209, 215, 227, 268, 273, 350, 364, 467, 511, 517, 532, 604, 651], "ζ = 3/8*": [56, 72, 86, 96, 103, 123, 152, 155, 165, 177, 194, 202, 211, 229, 284, 288, 334, 351, 462, 517, 522, 530, 609, 638], "ζ = 1/2": [63, 76, 94, 100, 101, 133, 151, 154, 157, 171, 197, 198, 209, 229, 293, 298, 324, 343, 460, 520, 523, 528, 614, 631]}}, "density_of_states": {"bin_width_cm-1": 40, "percent_of_modes": [2, 8, 12, 12, 13, 13, 5, 2, 3, 5, 1, 3, 8, 4, 3, 6, 0]}, "mean_frequency_cm-1": 272, "mean_frequency_by_element_cm-1": {"Cr": 236, "Nb": 244, "F": 282}, "debye_temperature_of_the_mean_frequency_K": 521, "widest_gap_cm-1": 41, "branch_groups": [{"branches": 18, "range_cm-1": [0, 419], "kinetic_energy_percent": {"F": 71, "Cr": 16, "Nb": 13}}, {"branches": 6, "range_cm-1": [460, 678], "kinetic_energy_percent": {"F": 86, "Nb": 11}}], "zero_point_energy_meV_per_atom": 50.5, "vibrational_free_energy_meV_per_atom": {"50 K": 50, "100 K": 47, "200 K": 33, "298 K": 10, "600 K": -100, "1000 K": -304}, "vibrational_entropy_J_per_K_mol_atoms": {"50 K": 2.8, "100 K": 8.5, "200 K": 18.7, "298 K": 26.5, "600 K": 42.3, "1000 K": 54.7}, "isochoric_heat_capacity_J_per_K_mol_atoms": {"50 K": 5.2, "100 K": 11.4, "200 K": 18.0, "298 K": 21.0, "600 K": 23.8, "1000 K": 24.5}, "isochoric_specific_heat_at_298_K_J_per_g_K": 0.648, "mean_on_site_force_constant_N_per_m": {"Cr": 228, "Nb": 518, "F": 126}, "rms_displacement_along_one_axis_at_298_K_Å": null, "rms_displacement_along_one_axis_at_0_K_Å": null, "rms_displacement_by_axis_at_298_K_Å": null}, "ground_state": {"method": "r²SCAN+U", "program": "dft", "energy_above_hull_meV_per_atom": 30, "magnetic_order": "antiferromagnetic", "kind_of_order_is_decided_in_this_method": false}, "notes_on_the_results": {"notes": ["No mode is imaginary at the wavevectors that were calculated. Between them the interpolation dips to 27i cm⁻¹ in a few modes, which is probably its own error. Calculated directly at q = (0, 1/5, 0), where it gave 26i, the lowest mode is 19 cm⁻¹. At its other dips, calculated directly, the lowest mode is 38 cm⁻¹ at q = (1/5, 2/5, 1/5). The interpolation dips at q = (1/8, 1/8, 1/8) too, where there is no direct result.", "The zone's boundary is listed only where a wave doubles the cell. The softest mode there has 41% of its kinetic energy on Nb, 37% on F and 22% on Cr.", "The displacements are unsettled and may be far off, and the sums at 50 to 200 K are less sure than the rest, since they rest on the longest waves, which the interpolation makes too soft.", "The forces are those of its calculated antiferromagnetic order at 0 K.", "The dispersion's lines are in the reciprocal axes of the conventional cell, and run from Γ up to the wave that doubles the primitive cell. A point with * is interpolated, which is least sure for the lowest branches, and can make a real mode imaginary. At ζ = 0 the longitudinal modes have their shift for that direction. Here the interpolation may well make the lowest modes too soft.", "The remaining notes are on the crystal's structure and ground state.", "The magnetic order is undecided, since the lowest states are too close to rank with confidence.", "The gap depends on the order: in r²SCAN+U and on the same k-points, another state, with a net moment of 5.0 μB per formula unit, has a gap that is 0.15 eV narrower.", "The crystal has moments on Nb, which has no U, and in our tests on such compounds the gap in r²SCAN+U was typically a third of HSE06's."]}, "run_times": {"this_property": ["r²SCAN+U single point, 150 runs (spin-polarised): from 23 s (16 atoms, 256 k-points) to 10 min (80 atoms, 56 k-points) on 16 vCPUs, summing to 5.4 h.", "PBEsol+U single point, 4 runs (16 atoms, spin-polarised): from 9 s (24 k-points, light settings) to 26 s (48 k-points) on 4 vCPUs (Intel Xeon), summing to 72 s.", "PBEsol+U search for the lowest filling of the orbitals, 2 runs (16 atoms, 12 k-points, spin-polarised, light settings): 7 to 46 s each on 4 vCPUs (Intel Xeon).", "PBEsol+U relaxation, 3 runs (16 atoms, spin-polarised): from 9 s (150 k-points, 2 steps) to 18 s (48 k-points, 10 steps) on 16 vCPUs, summing to 37 s.", "PBEsol+U single point with band energies, 2 runs (16 atoms, 150 k-points, spin-polarised): 23 s (bands at 144 k-points) and 26 s (bands at 45 k-points) on 16 vCPUs (Intel Xeon).", "PBEsol+U DFPT permittivity and Born charges with their ground state (16 atoms, 60 k-points, further k-points of its own for the field's response, spin-polarised): 33 s on 16 vCPUs (Intel Xeon).", "phonopy, phonon spectrum and thermal properties from given force constants (8 atoms): 3 s on 4 vCPUs (AMD EPYC).", "phonopy, phonon density of states from given force constants (8 atoms): 2 s on 4 vCPUs (AMD EPYC).", "phonopy, phonon dispersion from given force constants (8 atoms): 1 s on 4 vCPUs (AMD EPYC).", "Together these used 87 vCPU-hours."]}}